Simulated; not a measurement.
{"formula": "Ba2MnInSe5", "space_group": "Cmc2_1", "property": "magnetic ground state among collinear orders", "method": {"name": "r²SCAN+rVV10", "program": "dft", "known_error": "On metals of V to Ni other than oxides and halides in our tests, it told rightly whether a magnet has a net moment or is an antiferromagnet in 82 of 96, made strong magnets' net moments 14% too large on average, and gave moments to 13 of 22 that have no magnetic order. Its competing phases and elements may have used any of our builds. Put on one zero, their energies agreed within 0.13 meV per atom in nine of ten, but about one magnetic run in fifty ended in another state."}, "notes": ["The moments are spins alone, and a site's is that within a sphere whose radius is about 0.4 of its atom's shortest bond.", "A label such as Se1 counts that element's sites, in the structure's order.", "The polarisation is averaged over about 0.1 eV.", "Without a U, r²SCAN+rVV10 can turn an insulating sulfide or selenide with moments into a metal, as r²SCAN did GaV₄S₈ in our tests, though most such metals had no gap in HSE06 either.", "r²SCAN+rVV10 can give a metal moments that are too large, or that the real one lacks, and can choose the wrong order."], "caution": "Some of these results are doubtful; see the notes after them.", "structure": {"cell": {"a": 4.217, "b": 18.743, "c": 12.894}, "sites": [["Ba", "4a", 0, 0.1183, 0], ["Ba", "4a", 0, 0.1271, 0.3726], ["Mn", "4a", 0, 0.4402, 0.2517], ["In", "4a", 0, 0.2121, 0.6631], ["Se", "4a", 0, 0.0487, 0.6545], ["Se", "4a", 0, 0.2921, 0.0253], ["Se", "4a", 0, 0.3131, 0.3111], ["Se", "4a", 0, 0.3515, 0.6851], ["Se", "4a", 0, 0.5, 0.4162]], "relaxed_in": "r²SCAN+rVV10", "starting_structure": "a calculated one from the Alexandria database"}, "values": {"magnetic_order": "ferromagnetic", "kind_of_order_is_decided_in_this_method": true, "net_moment_μB_per_formula_unit": 4.0, "magnetisation_T": 0.18, "site_moments_μB": {"Mn": 3.84, "Se1": -0.12, "Se5": -0.06}, "spin_polarisation_at_fermi_level_percent": 100, "whole_band_gap_of_the_insulating_spin_eV": 1.57, "list_of_orders": [{"order": "parallel spins", "energy_meV_per_magnetic_atom": 0}, {"order": "spins opposed in none of the Mn–Mn pairs at 4.22 Å, none at 6.82 Å and all at 9.61 Å", "energy_meV_per_magnetic_atom": 4.4}, {"order": "spins opposed in none of the Mn–Mn pairs at 4.22 Å, 1/4 at 6.82 Å and all at 9.61 Å", "energy_meV_per_magnetic_atom": 18.9}, {"order": "spins opposed in none of the Mn–Mn pairs at 4.22 Å, half at 6.82 Å and none at 9.61 Å", "energy_meV_per_magnetic_atom": 30}, {"order": "spins opposed in all of the Mn–Mn pairs at 4.22 Å, all at 6.82 Å and half at 9.61 Å", "energy_meV_per_magnetic_atom": 87}]}, "ground_state": {"method": "r²SCAN+rVV10", "program": "dft", "energy_above_hull_meV_per_atom": 80}, "notes_on_the_results": {"notes": ["By their coarse meshes of k-points, the list's energies can be several meV off.", "This is the lowest state found from ten collinear starts. The list's distances and energies, per Mn, are from rougher runs with fewer k-points, on the structure relaxed from parallel spins. With the full k-points, and relaxed only where that promised a gain, the best other state lies 4.3 meV per Mn higher. The list leaves out further states, from +32 up.", "It is a half-metal, with its gap in the minority spin."]}}